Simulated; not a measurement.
{"formula": "Cu2Ga2TeS3", "space_group": "C2", "property": "effective masses", "method": {"name": "r²SCAN without spin–orbit coupling or phonons, as the bare bands' conductivity masses, averaged over each edge's carriers at 300 K", "program": "The DFT code and BoltzTraP2 26.3.1"}, "notes": ["A carrier's mass is the harmonic mean over directions.", "The distance to the next band is the least at one k-point, among the states within 0.1 eV of the edge.", "Spin–orbit coupling on its heavy atoms can change the masses markedly.", "The remaining notes are on the crystal's structure and ground state.", "r²SCAN puts Cu's and Ag's filled d levels too high, so such a compound's gap is typically 0.6 to 1.1 eV too narrow, and can close."], "caution": "Some of these results are doubtful; see the notes after them.", "values": {"electron_mass_mₑ": 0.17, "electron_masses_by_direction_mₑ": {"at 3° from the normal to the bc plane": 0.16, "along b": 0.17, "at 3° from c": 0.18}, "electron_density_of_states_mass_mₑ": 0.16, "effective_density_of_conduction_states_at_300_K_per_cm3": 1.6e+18, "conduction_bottom_at": "Γ", "distance_to_the_next_conduction_band_eV": 1.25, "hole_mass_mₑ": 0.66, "hole_masses_by_direction_mₑ": {"at 25° from the normal to the ab plane": 0.36, "along b": 0.8, "at 25° from a": 1.8}, "hole_density_of_states_mass_mₑ": 0.81, "effective_density_of_valence_states_at_300_K_per_cm3": 1.8e+19, "valence_top_at": "Γ", "distance_to_the_next_valence_band_eV": 0.04}, "structure": {"cell": {"a": 12.142, "b": 5.482, "c": 5.513, "beta": 116.33}, "sites": [["Cu", "4c", 0.1382, 0, 0.8627], ["Ga", "4c", 0.1302, 0.5418, 0.3959], ["Te", "2a", 0, 0.2591, 0], ["S", "2b", 0, 0.7797, 0.5], ["S", "4c", 0.2499, 0.277, 0.746]], "relaxed_in": "r²SCAN", "starting_structure": "a calculated one from the Open Quantum Materials Database"}, "ground_state": {"method": "r²SCAN", "program": "dft", "energy_above_hull_meV_per_atom": 42, "magnetic_order": "none"}, "notes_on_the_results": {"notes": ["The gap of these bands, 0.98 eV, is well under HSE06's with spin–orbit coupling, 1.73, so a light band's mass is probably too light."], "on_the_method": {"known_error": "These bands' gap is far from HSE06's, which our tests don't cover, and a light band's mass can then be off by a factor of two or more."}}, "run_times": {"this_property": ["r²SCAN single point with band energies (8 atoms, 128 k-points, bands at 94 k-points): 51 s on 4 vCPUs (Intel Xeon).", "r²SCAN single point with band energies, 4 runs (8 atoms, 128 k-points): from 11 s (bands at 282 k-points) to 25 s (bands at 264 k-points) on 16 vCPUs, summing to 72 s.", "BoltzTraP2, band interpolation and Boltzmann transport (8 atoms, 4 bands, 620 irreducible k-points): 8 s on 4 vCPUs (AMD EPYC).", "Together these used 23 vCPU-minutes."]}}